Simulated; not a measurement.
{"formula": "Ca5Zn3", "space_group": "P4/mmm", "property": "optical response and colour of a metal", "method": {"name": "r²SCAN", "program": "dft", "known_error": "In our tests on 21 metals, its reflectance near 633 nm missed the measured one by 4 percentage points in the median, but by 19 to 28 in copper, TiN and AuAl₂, and in an earlier test by 38 in VN."}, "notes": ["The spectrum is that of independent particles, without local fields or spin–orbit coupling. The free electrons' damping isn't calculated, but taken as 0.1 eV. The transitions between bands are smeared by 0.1 eV, and their lifetimes, which would smooth peaks and dips, are left out.", "A reflectance is a flat surface's at normal incidence, and the colour is that of its mirror reflection in daylight. They and ε are means over polarisations. The film is free-standing and has that mean ε, and the sunlight is AM1.5G. The sphere is far smaller than the wavelength, and a value for a range is a mean over photon energy.", "The lowest plasmon is taken as the first energy at which ε₁ rises through zero with an ε₂ under 2, or under 5 if that zero is sharp. The strongest peak of energy loss can lie far higher. Over 8 eV ε₁ often grazes zero, so the plasmon can be many eV wide, and another zero could have counted. Its energy hasn't been tested against measurement."], "structure": {"cell": {"a": 3.693, "c": 16.878}, "sites": [["Ca", "1a", 0, 0, 0], ["Ca", "2g", 0, 0, 0.2126], ["Ca", "2h", 0.5, 0.5, 0.3948], ["Zn", "1b", 0, 0, 0.5], ["Zn", "2h", 0.5, 0.5, 0.1085]], "relaxed_in": "r²SCAN", "starting_structure": "a calculated one from the Alexandria database"}, "values": {"unscreened_plasma_energy_of_free_electrons_eV": 4.69, "least_unscreened_plasma_energy_over_polarisations_eV": 4.58, "polarisation_of_plasmon_and_onset": "none, as they are those of the mean ε", "lowest_plasmon_eV": 9.65, "interband_onset_eV": null, "reflectance_percent": {"450 nm": 48, "550 nm": 66, "633 nm": 78, "650 nm": 79}, "permittivity_at_633_nm": {"ε1": -10, "ε2": 5.3}, "interband_ε2": {"0.5 eV": 49, "0.75 eV": 33, "1 eV": 18, "1.25 eV": 13, "1.5 eV": 13, "2 eV": 4.6, "3 eV": 4.3, "5 eV": 3.5}, "plasmonic_quality_−ε1/ε2_at_633_nm": 2.0, "colour_CIELAB": {"L*": 85, "a*": 5, "b*": 16, "C*": 17}, "sunlight_absorbed_by_an_opaque_piece_percent": 30, "daylight_through_a_10_nm_film_percent": 57, "width_of_hyperbolic_range_eV": 0.0, "absorption_of_a_small_sphere_in_water_um2_per_um3": {"400 to 700 nm": 47, "700 to 1350 nm": 5.4}, "mean_interband_ε2_from_800_to_2500_nm": 22}, "ground_state": {"method": "r²SCAN", "program": "dft", "energy_above_hull_meV_per_atom": 2, "magnetic_order": "none"}, "notes_on_the_results": {"notes": ["The free electrons' plasma energy is 4.69 eV (4.7 across c and 4.6 along c). With the transitions between bands, the lowest plasmon lies at 9.65 eV, where the mean ε₁ rises through zero and ε₂, with the free electrons' part, is 0.64.", "Up to 8 eV, the mean ε₂ of the transitions between bands has a local peak of 4.6 at 4.4 eV. It is already over 1 at 0.3 eV, the lowest energy that is looked at, so no onset is given. A clear window, in which it stays under 1 just above the plasmon, is looked for only where the plasmon lies under 5 eV.", "At 633 nm, depending on the polarisation, it reflects 77% across c and 81% along c, a contrast of 4 points.", "Between 0.5 and 5 eV, a small sphere of it in water absorbs with its most prominent peak at 3.41 eV, where its cross-section for each volume is 81 μm² per μm³ and ε is −2.1 + 3.7i for the polarisation that absorbs most. By 5 eV that cross-section has risen further, to 120. The sphere's plasmon needs ε₁ near −3.5 and a small ε₂.", "From 3.97 eV to 4.30 eV, ε₁ is negative for one polarisation and positive for another. But to count as hyperbolic it has to be larger in size than ε₂ in both, and no such range is 0.05 eV wide. Within that stretch it comes nearest at 4.16 eV, where ε is −0.44 + 4.1i across c and 0.25 + 4.3i along c."]}, "run_times": {"this_property": ["r²SCAN single point with independent-particle optics (8 atoms, 288 k-points, 134 bands, k·p interpolation between the k-points): 75 s on 4 vCPUs (AMD EPYC)."]}}